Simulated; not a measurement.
{"material": "Rh(001) on TiO₂(101) (rutile structure)", "family": "metal films on oxides and halides", "design": {"metal": "Rh(001)", "substrate": "TiO2(101)"}, "interface": "Rh(001) on TiO₂(101) (rutile structure)", "metal_structure": "fcc", "model": "A clean film on a clean face, at 0 K. It is strained to a common cell with at least six of its atoms to a layer, and never to a smaller one or a multiple of that, even where the two lattices match, so it usually meets the face at many different sites. The work of adhesion is the work to part them, or twice the metal's surface energy if that is less. The contact angle follows from it by the Young–Dupré equation.", "method": "r²SCAN+rVV10 with PAW at 450 eV, in the DFT code. The learned potential PET-MAD searched for the face's reconstruction and the film's placing, and DFT relaxed the lowest that it found, with the ceramic's lower half held and the film's outer layers rigid. There is no dipole correction. Each material's crystal and surface energy, and an insulator's band edges, were calculated once beforehand, and aren't among this design's timed runs.", "check_against_measurements": {"summary": "The work of adhesion was compared with published wetting, mostly read at second hand (Harding 1970, Ogino 1973, Li 1992, Gladkikh 2015, and others). Nearly all is of liquid drops, whose works were divided by 0.78, the median ratio of the liquids' measured tensions to the calculated surface energies. On 46 pairs, changes were 0.73 J/m² off, against 0.84 for predicting none, but changes of substrate alone were no better than predicting none, and Fe, Co and Ni on silica came out about 1 J/m² too low. So the least change is supported only for a change of metal. A single contact angle, fitted to all pairs, does better, at 0.60. Pairs that reacted in the laboratory were left out, though some are allowed here, such as Ti on MgO. The angle was not scored, and the height and the barrier are unchecked. Three pairs that were found later, on Y₂O₃ and BaTiO₃, were missed by 0.4 to 0.6 J/m², and leave those figures nearly as they are. Only 16 of the listed crystals were compared, so the rest are unchecked, as are films of Sb, Bi and compounds.", "properties": {"work of adhesion": {"bar": "missed, with an error in a change of 0.73 J/m² where at most 0.45 was allowed, and 73% of signs right where 80% were needed", "least_change_taken_as_resolved": "0.8 J/m²"}}, "failed": {"a work of adhesion's change between two substrates": "an error in a change of 0.68 J/m², against a bar of 0.45 and 0.60 for predicting no change"}}, "warnings": ["There is no Hubbard U, and no spin unless the metal is a magnet, so electrons that pass to the oxide's cations are poorly described."], "work_of_adhesion_J_per_m2": 1.97, "work_to_part_J_per_m2": 1.97, "work_to_part_before_sides_relax_J_per_m2": 2.99, "work_to_part_by_PET_MAD_J_per_m2": 1.26, "given_back_as_sides_relax_J_per_m2": {"film": 0.06, "ceramic": 0.96}, "contact_angle_degrees": 111, "metal_surface_energy_J_per_m2": 3.08, "ceramic_surface_energy_mean_of_both_faces_J_per_m2": 1.44, "first_layer_above_highest_ceramic_atom_angstrom": 1.57, "first_layer_to_nearest_ceramic_atom": {"Rh–O": {"least_angstrom": 1.97, "mean_angstrom": 2.2, "film_atoms": 10, "film_atoms_near_the_least": 8, "near_means_within_angstrom": 0.35}, "Rh–Ti": {"least_angstrom": 2.71, "mean_angstrom": 2.9, "film_atoms": 10, "film_atoms_near_the_least": 10, "near_means_within_angstrom": 0.35}}, "in_the_top_angstrom_of_a_cell_of_the_bare_face": "2 O and 2 Ti", "area_angstrom2": 75.0, "film_principal_strains": [0.0266, 0.0176], "angle_as_laid_between_film_shortest_in_plane_bond_and_face_shortest_repeat_degrees": 0.0, "k_mesh": [5, 2, 1], "electron_barrier_with_HSE06_edges_eV": 1.02, "ceramic_HSE06_gap_on_its_mesh_eV": 3.39, "barrier_range_over_the_middle_atoms_eV": 0.61, "barrier_definition": "The bulk's HSE06 conduction edge, lined up on the electrostatic potential at the slab's middle atoms, less the slab's r²SCAN+rVV10 Fermi level. The range is the span of those atoms' line-ups. That span is between single sites of a thin, relaxed slab, and isn't the mean's error. In 173 test designs the innermost atoms alone moved the mean by at most about 0.25 eV.", "bulk_HSE06_and_r2SCAN_edges_seconds_on_16_CPUs": 7, "structure_relaxed_by_PET_MAD": {"cell_angstrom": [[-5.452, 0.0, 0.0], [0.0, -13.75, 0.0], [0.0, 0.0, 27.269]], "elements": ["O", "O", "O", "O", "O", "O", "Ti", "Ti", "Ti", "Ti", "Ti", "Ti", "O", "O", "O", "O", "O", "O", "O", "O", "O", "O", "O", "O", "Ti", "Ti", "Ti", "Ti", "Ti", "Ti", "O", "O", "O", "O", "O", "O", "O", "O", "O", "O", "O", "O", "Ti", "Ti", "Ti", "Ti", "Ti", "Ti", "O", "O", "O", "O", "O", "O", "O", "O", "O", "O", "O", "O", "Ti", "Ti", "Ti", "Ti", "Ti", "Ti", "O", "O", "O", "O", "O", "O", "Rh", "Rh", "Rh", "Rh", "Rh", "Rh", "Rh", "Rh", "Rh", "Rh", "Rh", "Rh", "Rh", "Rh", "Rh", "Rh", "Rh", "Rh", "Rh", "Rh", "Rh", "Rh", "Rh", "Rh", "Rh", "Rh", "Rh", "Rh", "Rh", "Rh", "Rh", "Rh", "Rh", "Rh", "Rh", "Rh", "Rh", "Rh", "Rh", "Rh"], "positions_angstrom": [[-4.374, -5.907, 5.5], [-4.374, -1.323, 5.5], [-4.374, -10.49, 5.5], [-1.648, -5.552, 5.5], [-1.648, -0.968, 5.5], [-1.648, -10.135, 5.5], [-3.099, -9.409, 6.308], [-3.099, -4.825, 6.308], [-3.099, -0.242, 6.308], [-0.374, -6.633, 6.308], [-0.374, -2.05, 6.308], [-0.374, -11.216, 6.308], [-2.025, -7.781, 6.947], [-2.025, -3.198, 6.947], [-2.025, -12.364, 6.947], [-4.751, -8.261, 6.947], [-4.751, -3.677, 6.947], [-4.751, -12.844, 6.947], [-0.508, -5.957, 7.987], [-0.508, -1.374, 7.987], [-0.508, -10.54, 7.987], [-3.234, -5.501, 7.987], [-3.234, -0.918, 7.987], [-3.234, -10.084, 7.987], [-4.836, -9.01, 8.648], [-4.836, -4.426, 8.648], [-4.836, -13.593, 8.648], [-2.11, -7.032, 8.649], [-2.11, -2.449, 8.649], [-2.11, -11.615, 8.649], [-3.622, -7.772, 9.462], [-3.622, -3.189, 9.462], [-3.622, -12.355, 9.462], [-0.896, -8.27, 9.462], [-0.896, -3.686, 9.462], [-0.896, -12.853, 9.462], [-2.099, -6.006, 10.468], [-2.096, -1.411, 10.466], [-2.09, -10.569, 10.44], [-4.824, -5.453, 10.466], [-4.815, -0.888, 10.44], [-4.823, -10.044, 10.466], [-0.834, -9.168, 11.249], [-0.98, -4.703, 11.229], [-0.843, -0.132, 11.184], [-3.708, -6.764, 11.233], [-3.555, -2.285, 11.241], [-3.571, -11.319, 11.18], [-5.24, -7.744, 11.965], [-5.238, -3.139, 11.939], [-5.185, -12.404, 11.968], [-2.513, -8.32, 11.944], [-2.513, -3.711, 11.965], [-2.459, -12.804, 11.964], [-3.652, -5.992, 12.954], [-3.69, -1.343, 12.947], [-3.702, -10.627, 12.97], [-0.923, -5.462, 12.954], [-0.978, -0.832, 12.968], [-0.961, -10.113, 12.946], [-2.625, -9.129, 13.584], [-2.609, -4.604, 13.799], [-2.631, -13.645, 13.564], [-5.334, -6.845, 13.808], [-5.35, -2.332, 13.568], [-5.355, -11.559, 13.567], [-1.376, -7.83, 14.326], [-1.392, -3.169, 14.272], [-1.288, -12.494, 14.571], [-4.124, -8.289, 14.266], [-4.096, -3.617, 14.327], [-4.014, -12.714, 14.572], [-6.849, -22.24, 16.221], [-6.904, -19.462, 16.194], [-6.85, -16.73, 16.243], [-6.828, -13.988, 16.159], [-6.848, -24.92, 16.158], [-9.577, -22.228, 16.238], [-9.631, -19.497, 16.193], [-9.572, -16.721, 16.226], [-9.572, -14.038, 16.158], [-9.553, -24.967, 16.159], [-8.193, -23.619, 17.997], [-8.222, -20.822, 18.025], [-8.208, -18.101, 18.058], [-8.202, -15.322, 17.996], [-8.201, -12.608, 18.045], [-5.479, -23.629, 17.994], [-5.482, -20.852, 18.058], [-5.497, -18.132, 18.026], [-5.466, -15.331, 17.999], [-5.475, -12.594, 18.045], [-6.848, -22.227, 19.875], [-6.848, -19.477, 19.875], [-6.848, -16.727, 19.875], [-6.848, -13.977, 19.875], [-6.848, -24.977, 19.875], [-9.574, -22.227, 19.875], [-9.574, -19.477, 19.875], [-9.574, -16.727, 19.875], [-9.574, -13.977, 19.875], [-9.574, -24.977, 19.875], [-8.211, -23.602, 21.769], [-8.211, -20.852, 21.769], [-8.211, -18.102, 21.769], [-8.211, -15.352, 21.769], [-8.211, -12.602, 21.769], [-5.485, -23.602, 21.769], [-5.485, -20.852, 21.769], [-5.485, -18.102, 21.769], [-5.485, -15.352, 21.769], [-5.485, -12.602, 21.769]]}, "structure_relaxed_by_DFT": {"cell_angstrom": [[-5.452, 0.0, 0.0], [0.0, -13.75, 0.0], [0.0, 0.0, 27.269]], "elements": ["O", "O", "O", "O", "O", "O", "Ti", "Ti", "Ti", "Ti", "Ti", "Ti", "O", "O", "O", "O", "O", "O", "O", "O", "O", "O", "O", "O", "Ti", "Ti", "Ti", "Ti", "Ti", "Ti", "O", "O", "O", "O", "O", "O", "O", "O", "O", "O", "O", "O", "Ti", "Ti", "Ti", "Ti", "Ti", "Ti", "O", "O", "O", "O", "O", "O", "O", "O", "O", "O", "O", "O", "Ti", "Ti", "Ti", "Ti", "Ti", "Ti", "O", "O", "O", "O", "O", "O", "Rh", "Rh", "Rh", "Rh", "Rh", "Rh", "Rh", "Rh", "Rh", "Rh", "Rh", "Rh", "Rh", "Rh", "Rh", "Rh", "Rh", "Rh", "Rh", "Rh", "Rh", "Rh", "Rh", "Rh", "Rh", "Rh", "Rh", "Rh", "Rh", "Rh", "Rh", "Rh", "Rh", "Rh", "Rh", "Rh", "Rh", "Rh", "Rh", "Rh"], "positions_angstrom": [[-4.374, -5.907, 5.5], [-4.374, -1.323, 5.5], [-4.374, -10.49, 5.5], [-1.648, -5.552, 5.5], [-1.648, -0.968, 5.5], [-1.648, -10.135, 5.5], [-3.099, -9.409, 6.308], [-3.099, -4.825, 6.308], [-3.099, -0.242, 6.308], [-0.374, -6.633, 6.308], [-0.374, -2.05, 6.308], [-0.374, -11.216, 6.308], [-2.025, -7.781, 6.947], [-2.025, -3.198, 6.947], [-2.025, -12.364, 6.947], [-4.751, -8.261, 6.947], [-4.751, -3.677, 6.947], [-4.751, -12.844, 6.947], [-0.508, -5.957, 7.987], [-0.508, -1.374, 7.987], [-0.508, -10.54, 7.987], [-3.234, -5.501, 7.987], [-3.234, -0.918, 7.987], [-3.234, -10.084, 7.987], [-4.836, -9.01, 8.648], [-4.836, -4.426, 8.648], [-4.836, -13.593, 8.648], [-2.11, -7.032, 8.649], [-2.11, -2.449, 8.649], [-2.11, -11.615, 8.649], [-3.622, -7.772, 9.462], [-3.622, -3.189, 9.462], [-3.622, -12.355, 9.462], [-0.896, -8.27, 9.462], [-0.896, -3.686, 9.462], [-0.896, -12.853, 9.462], [-2.092, -6.009, 10.434], [-2.093, -1.417, 10.433], [-2.087, -10.571, 10.397], [-4.817, -5.45, 10.434], [-4.812, -0.887, 10.398], [-4.82, -10.041, 10.433], [-0.847, -9.131, 11.25], [-0.977, -4.696, 11.23], [-0.851, -0.147, 11.167], [-3.704, -6.772, 11.234], [-3.566, -2.324, 11.248], [-3.58, -11.307, 11.165], [-5.239, -7.739, 11.92], [-5.234, -3.14, 11.922], [-5.179, -12.41, 11.944], [-2.51, -8.318, 11.924], [-2.511, -3.718, 11.922], [-2.453, -12.797, 11.944], [-3.65, -5.985, 12.939], [-3.698, -1.333, 12.914], [-3.706, -10.618, 12.942], [-0.923, -5.471, 12.94], [-0.98, -0.839, 12.942], [-0.972, -10.125, 12.914], [-2.598, -9.136, 13.6], [-2.561, -4.661, 13.848], [-2.62, -13.655, 13.534], [-5.286, -6.792, 13.855], [-5.325, -2.328, 13.586], [-5.346, -11.55, 13.536], [-1.376, -7.807, 14.264], [-1.422, -3.152, 14.195], [-1.27, -12.522, 14.543], [-4.146, -8.3, 14.192], [-4.104, -3.651, 14.266], [-3.996, -12.685, 14.543], [-6.844, -22.242, 16.151], [-6.91, -19.454, 16.101], [-6.851, -16.718, 16.159], [-6.819, -14.006, 16.088], [-6.847, -24.887, 16.075], [-9.575, -22.236, 16.156], [-9.636, -19.5, 16.102], [-9.572, -16.712, 16.153], [-9.571, -14.066, 16.078], [-9.546, -24.948, 16.088], [-8.194, -23.634, 17.941], [-8.222, -20.845, 17.946], [-8.202, -18.105, 17.975], [-8.196, -15.321, 17.93], [-8.195, -12.615, 17.96], [-5.469, -23.633, 17.929], [-5.476, -20.85, 17.974], [-5.497, -18.11, 17.947], [-5.469, -15.32, 17.941], [-5.469, -12.589, 17.96], [-6.84, -22.227, 19.799], [-6.84, -19.477, 19.799], [-6.84, -16.727, 19.799], [-6.84, -13.977, 19.799], [-6.84, -24.977, 19.799], [-9.565, -22.227, 19.799], [-9.565, -19.477, 19.799], [-9.565, -16.727, 19.799], [-9.565, -13.977, 19.799], [-9.565, -24.977, 19.799], [-8.202, -23.602, 21.693], [-8.202, -20.852, 21.693], [-8.202, -18.102, 21.693], [-8.202, -15.352, 21.693], [-8.202, -12.602, 21.693], [-5.477, -23.602, 21.693], [-5.477, -20.852, 21.693], [-5.477, -18.102, 21.693], [-5.477, -15.352, 21.693], [-5.477, -12.602, 21.693]]}, "run_times": ["search of a film's placings with PET-MAD (112 atoms): 127 s on 16 vCPUs (AMD EPYC).", "r²SCAN+rVV10 relaxation of a slab, 5 runs (40 to 112 atoms): 32 to 561 s each on 16 vCPUs (AMD EPYC, Intel Xeon).", "r²SCAN+rVV10 levels of a slab (112 atoms): 108 s on 16 vCPUs (Intel Xeon)."]}